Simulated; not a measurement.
{"fragment": "O", "formula": "O", "covered_by": "PhEt*, 3 in the cell, or 1.8 a nm²", "abbreviations": {"PhEt": "ethylbenzene, C8H10"}, "face": "Ru(10-15)", "about": "Part of a network of reactions for the thermal atomic layer deposition of Ru on itself. The slab was cut from the crystal at rev-vdW-DF2's lattice (a = 2.711, c = 4.276 Å), and is 7.2 Å thick, with its lowest 50% of atoms held. It has narrow (0001) terraces, between steps of both close-packed sorts. In rev-vdW-DF2's tests of this slab with Cl, CO and an adatom, a finer k-mesh than the energies' moved an energy of adsorption by up to 0.01 eV (0.6%), a wider cell (where the site was the same) by 0.01 eV (0.6%), and more held layers by 0.13 eV (7.0%), where the percentages are of those energies' mean size.", "method": "Plane-wave PAW DFT in our DFT code. rev-vdW-DF2 made the structures and vibrations, from starts that learned potentials proposed, and r²SCAN+rVV10, optB88-vdW and RPBE are single points on those structures. optB88-vdW is close kin to rev-vdW-DF2, so their agreement shows little. RPBE has no dispersion, so it binds large fragments too weakly, to the slab and to each other. A star marks what is adsorbed. Energies are electronic, with no zero-point energy unless they say so. PET-MAD ran with D3 dispersion. The slab is Ru100, with its lowest 50 atoms held, in a cell of 1.69 nm² by 25 Å, with a dipole correction. Its k-mesh is 2×2 shifted for structures and 2×2 shifted for energies, which are extrapolated from a Gaussian smearing of 0.2 eV. Each energy had a search for lower electronic states. rev-vdW-DF2's also tested for a magnet, and the other methods have spin only where it found one. In a bond or a structure the slab's atoms are marked (s) and the layer's (l), and z is from the slab's highest atom under the layer alone. Atoms count as bonded within 1.22 times the sum of their covalent radii plus 0.1 Å, and hollows of different stacking aren't told apart. Wavenumbers are with the slab held still, so by the reduced mass the stretch of a bond to one of its atoms is too low, by up to about half where that atom is much the lighter. The layer is held still too, so the stretch of a heavy atom's bond to one of its light atoms can be several times too low. The layer's copies are spectators, and whatever the equation names is added to them. Every structure has that same count, which stay whole on the slab but are arranged anew, and its energy is taken against the layer alone, as its own search arranged it, which needn't be the lowest way. What is added can squeeze the spectators into the rest of a small cell, which can cost more than on a wide face at this coverage. Only a metal atom that is added, bare or in a complex, may bond to spectators, and not if one of its ligands is their like. Any other bond to one counts as another species, and so as another step. Whether such a layer would form, or last at a process's temperature, isn't tested here.", "the_layer_alone_in_rev-vdW-DF2": {"copies_by_their_bonds": {"C to 1 Ru (×6)": 2, "C to 1 Ru (×5)": 1}}, "known_errors": ["Against 9 binding energies of H, O and small molecules on Ru, Rh and Ir, derived from measurements, the mean absolute error was 0.33 eV (29% of the mean size) in rev-vdW-DF2, 0.49 (43%) in r²SCAN+rVV10, 0.33 (29%) in optB88-vdW and 0.29 (25%) in RPBE. In rev-vdW-DF2, all of them were too strong. RPBE's error is mostly that of NH₃ and two alkanes, which it binds too weakly or not at all. In rev-vdW-DF2, 7 differences between them of over 0.2 eV (0.61 on average) were 25% off, and 100% had the right sign. So rev-vdW-DF2 missed our pass mark (0.2 eV and 25%, with differences under 50% off and 85% right in sign). Trends between faces are barely tested. No measured case had a halogen, a precursor or a large ligand, or was on Mo or a compound.", "That check is of clean faces. Among spectators only two values were checked, water's binding among O on Ru and CO's barrier to burning among O on Rh (with 0.44 of a layer, against the measured 0.5), and the mean absolute error was 0.18 eV (20% of the mean size) in rev-vdW-DF2, 0.33 (37%) in r²SCAN+rVV10, 0.18 (21%) in optB88-vdW and 0.27 (30%) in RPBE. These are too few for a pass.", "A lower arrangement may exist. A fragment that is no step's reactant has seldom had such a start.", "Of 161 random states and tops on covered faces, a search twice as long from another seed found one lower by over 0.1 eV for 29 (18%), by 1.12 eV at most, and only a higher one for 25. It found one for 1 of the 2 that had none.", "In 14 random cases with no spin in the narrower cells, VASP's r²SCAN+rVV10 gave the saddles' heights over their two ends within 0.008 eV of this program's on average (1.0% of their mean size), and 0.04 eV at worst."], "search": "The learned potential PET-MAD relaxed 66 starts, and then 32 changes to the lowest. Some were set aside, as a spectator broke up (6 starts); it bonded to a spectator (2 starts). Another learned potential relaxed the lowest again. DFT relaxed 4 of the proposed structures.", "reaction": "H2O(g) → O* + H2(g)", "its_energy_eV": {"covered": {"rev-vdW-DF2": -0.88, "r²SCAN+rVV10": -0.89, "optB88-vdW": -0.9, "RPBE": -0.69, "range": "0.21 eV, 25% of their mean size (0.02 eV without RPBE)", "signs": "agree"}, "clean": {"rev-vdW-DF2": -0.78, "r²SCAN+rVV10": -0.83, "optB88-vdW": -0.83, "RPBE": -0.46}}, "rise_from_the_clean_face_eV": {"rev-vdW-DF2": -0.1, "r²SCAN+rVV10": -0.07, "optB88-vdW": -0.08, "RPBE": -0.23, "range": "0.16 eV, 133% of their mean size (0.03 eV without RPBE)", "signs": "agree"}, "in_rev-vdW-DF2": {"bonded": "O to 2 Ru", "bonded_on_the_clean_face": "O to 2 Ru", "bonds_to_the_slab_Å": {"O1–Ru(s)": [1.9, 1.9]}, "bader_charge_e": -0.86, "work_function_eV": {"the_layer_alone": 3.6, "with_it": 3.7}, "wavenumbers_cm-1": "171 401 543", "to_the_nearest_spectators_Å": ["O1–H(l) 2.79", "O1–H(l) 3.46", "O1–H(l) 4.27"], "structure_Å": "O1 0.00 0.00 1.25; Ru(s) -0.44 1.36 0.00; Ru(s) 0.86 -1.14 -0.01; H(l) -2.77 0.21 1.46; H(l) 2.73 -1.88 2.21; H(l) 3.80 1.89 1.71"}, "notes": ["Some of the clean face's values are from a cell of another width."], "run_times": ["a search for a fragment's layers with the learned potential PET-MAD (190 atoms): 4,506 s on 16 vCPUs (AMD EPYC).", "anneals by molecular dynamics, and relaxations with a learned potential, and not DFT (154 atoms): 36 s on one shared H100.", "relaxations with a learned potential, and not DFT, 2 runs (154 to 155 atoms): 2 s each on one shared H100.", "rev-vdW-DF2 relaxation of a slab in our DFT code, 8 runs (154 to 155 atoms): 542 to 1,296 s each on 16 vCPUs (AMD EPYC, Intel Xeon).", "rev-vdW-DF2 single point on a slab in our DFT code, with a search for lower electronic states, 4 runs (154 to 155 atoms): 62 to 994 s each on 16 vCPUs (AMD EPYC).", "a search for a fragment's poses with the learned potential PET-MAD (101 atoms): 71 s on 16 vCPUs (AMD EPYC).", "a search for a fragment's poses among spectators with the learned potential PET-MAD (155 atoms): 719 s on 16 vCPUs (Intel Xeon).", "r²SCAN+rVV10 single point on a slab in our DFT code, with a search for lower electronic states, 2 runs (154 to 155 atoms): 309 to 461 s each on 16 vCPUs (AMD EPYC).", "optB88-vdW single point on a slab in our DFT code, with a search for lower electronic states, 2 runs (154 to 155 atoms): 121 to 228 s each on 16 vCPUs (AMD EPYC, Intel Xeon).", "RPBE single point on a slab in our DFT code, with a search for lower electronic states, 2 runs (154 to 155 atoms): 159 to 196 s each on 16 vCPUs (Intel Xeon).", "rev-vdW-DF2 force constants of an adsorbate by finite differences in our DFT code (155 atoms): 205 s on 16 vCPUs (AMD EPYC)."]}